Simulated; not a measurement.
{"material": "amorphous Y₀.₇Ca₀.₃O₁.₃₅ on GaN", "family": "amorphous insulators on GaN and silicon carbide", "design": {"channel": "GaN", "host": "Y", "guest": "Ca", "share": 0.3, "nitrogen": 0}, "what": "one cell of amorphous Y₀.₇Ca₀.₃O₁.₃₅", "formula": "Ca13Y30O58", "method": "Quenched from the melt with the learned potential PET-MAD, which also gave the vibrations, and relaxed with its cell in r²SCAN (our DFT code). The gap with vibrations is from one snapshot, so its difference from the gap at rest is noisy. A gap is at Γ. It passes over one filled level for every 20 anions, and up to as many empty ones that are spread over fewer than ten atoms. The optical permittivity is from r²SCAN in VASP.", "check_against_measurements": {"summary": "Barriers for holes were compared with 18 photoemission values from three groups, mostly of simple oxides on GaN. A change of insulator within one group's values was 0.63 eV off, against 1.03 eV for predicting no change, but among the metal oxides alone it was hardly better than predicting no change. Barriers for electrons failed the same check (1.6 eV off, no better than no change), and oxynitrides, the interface's own dipole and the other properties are unchecked.", "properties": {"barrier for holes": {"bar": "missed, with an error in a change of 0.63 eV, where 0.5 was allowed and predicting no change gives 1.03", "least_change_taken_as_resolved": "0.65 eV"}}, "failed": {"barrier for electrons": "an error in a change of 1.63 eV, against a bar of 0.50 and 1.60 for predicting no change"}}, "known_limit": "Against 12 measured cases on GaN and SiC, ten of this method's conduction edges were within about 0.8 eV, as often high as low. MgO's was about 3 eV too low, and that of an oxide of Al and Ti 1.5 eV too high. So a change in the barrier for electrons between insulators was no better than predicting none.", "caveats": ["By our own rule, a cell is partly crystallised if its cations' strongest Bragg peak is over half a perfect crystal's. Glassy ones have 0.15 to 0.4 of it, and some lie between.", "The hybrid's gaps of these glasses can miss those of real films by about 2 eV either way. Silica's is 9.9 eV against a measured 8.9 (Afanas'ev and Stesmans, 2000), and MgO's barriers on GaN are 2.3 eV for holes and 0.1 for electrons, against a measured 1.2 and 2.8 (Supardan and colleagues, 2019)."], "quench_ps": 13.8, "partly_crystallised": true, "density_g_cm3": 4.319, "optical_permittivity_zz": 3.606, "gap_ev": {"r2scan": 3.869, "hse06": 4.817, "dielectric_dependent_pbe0": 5.786, "dielectric_dependent_pbe0_with_vibrations": 5.608}, "cations": {"Ca": {"anions_around": 5.385, "median_bond_angstrom": 2.341}, "Y": {"anions_around": 5.933, "median_bond_angstrom": 2.27}}, "largest_force_left_ev_angstrom": 0.061, "structure_from_learned_potential": {"lattice_angstrom": [[11.702, 0.0, 0.0], [0.0, 11.702, 0.0], [0.0, 0.0, 11.702]], "sites_fractional": [["Ca", 0.3961, 0.1368, 0.9241], ["Y", 0.8406, 0.6264, 0.229], ["Y", 0.5645, 0.3306, 0.2182], ["O", 0.9111, 0.5183, 0.369], ["Y", 0.8563, 0.1129, 0.5903], ["O", 0.535, 0.4078, 0.0526], ["O", 0.9976, 0.9844, 0.6684], ["Y", 0.8767, 0.1422, 0.8875], ["O", 0.4087, 0.3333, 0.6008], ["Y", 0.3562, 0.1258, 0.2283], ["O", 0.7791, 0.9444, 0.5337], ["Ca", 0.8799, 0.8914, 0.0851], ["Y", 0.8196, 0.3619, 0.0935], ["O", 0.0751, 0.0828, 0.2277], ["O", 0.39, 0.5968, 0.0294], ["Y", 0.8672, 0.8806, 0.379], ["O", 0.1883, 0.4913, 0.6037], ["Y", 0.0734, 0.3357, 0.5683], ["Ca", 0.7681, 0.37, 0.3926], ["Ca", 0.5551, 0.5767, 0.3928], ["Y", 0.3226, 0.6383, 0.556], ["Y", 0.8636, 0.8638, 0.7194], ["O", 0.9739, 0.3105, 0.1819], ["O", 0.3852, 0.3309, 0.895], ["O", 0.2698, 0.9948, 0.3204], ["O", 0.5069, 0.6915, 0.5514], ["O", 0.9397, 0.5547, 0.8408], ["Y", 0.8157, 0.6593, 0.9367], ["Ca", 0.118, 0.855, 0.5744], ["O", 0.5583, 0.0298, 0.9765], ["Y", 0.3281, 0.4156, 0.0573], ["Y", 0.8469, 0.606, 0.5249], ["Ca", 0.3079, 0.6657, 0.1898], ["O", 0.7598, 0.9719, 0.2464], ["Y", 0.6173, 0.8415, 0.546], ["O", 0.5567, 0.3742, 0.3942], ["Ca", 0.8978, 0.1461, 0.2677], ["Ca", 0.0812, 0.4311, 0.2851], ["O", 0.5078, 0.6858, 0.2262], ["Y", 0.3654, 0.931, 0.4614], ["O", 0.4107, 0.1479, 0.4366], ["O", 0.9463, 0.4708, 0.6183], ["Ca", 0.3151, 0.6655, 0.8627], ["O", 0.1746, 0.3032, 0.4093], ["O", 0.7168, 0.7427, 0.6806], ["O", 0.537, 0.136, 0.2137], ["O", 0.4156, 0.5613, 0.7328], ["Y", 0.8655, 0.3975, 0.7702], ["Y", 0.3016, 0.4061, 0.7434], ["O", 0.5184, 0.186, 0.763], ["O", 0.9325, 0.3258, 0.9387], ["O", 0.8698, 0.0869, 0.0657], ["Y", 0.3828, 0.1446, 0.6286], ["Y", 0.1316, 0.1036, 0.41], ["Y", 0.0629, 0.4749, 0.9899], ["O", 0.1849, 0.5254, 0.8547], ["O", 0.2024, 0.2508, 0.6795], ["Y", 0.2013, 0.9526, 0.9732], ["Ca", 0.5934, 0.0152, 0.788], ["O", 0.948, 0.2319, 0.7144], ["O", 0.7302, 0.7346, 0.1039], ["O", 0.3691, 0.3155, 0.2208], ["O", 0.7211, 0.2115, 0.5065], ["O", 0.739, 0.2502, 0.2293], ["O", 0.2685, 0.0939, 0.0652], ["O", 0.7372, 0.7314, 0.3795], ["O", 0.8869, 0.824, 0.9013], ["Y", 0.0752, 0.6017, 0.7107], ["O", 0.2119, 0.7286, 0.7014], ["Ca", 0.1315, 0.8728, 0.2623], ["Ca", 0.602, 0.1004, 0.3986], ["O", 0.2563, 0.7819, 0.4494], ["Y", 0.6771, 0.0986, 0.0963], ["O", 0.6895, 0.5123, 0.5396], ["Y", 0.1273, 0.093, 0.7382], ["O", 0.2298, 0.0308, 0.5689], ["O", 0.9625, 0.7309, 0.6097], ["O", 0.3609, 0.5395, 0.3991], ["Y", 0.6237, 0.8238, 0.2443], ["O", 0.2163, 0.8153, 0.091], ["O", 0.498, 0.9741, 0.6131], ["Y", 0.3596, 0.3567, 0.4196], ["O", 0.6793, 0.4096, 0.7518], ["O", 0.54, 0.9117, 0.3826], ["O", 0.0314, 0.9427, 0.419], ["O", 0.6451, 0.601, 0.8963], ["Y", 0.079, 0.187, 0.0722], ["O", 0.0576, 0.0686, 0.9182], ["O", 0.2844, 0.0231, 0.8204], ["Ca", 0.5995, 0.3324, 0.5883], ["O", 0.1762, 0.521, 0.1443], ["O", 0.97, 0.1971, 0.4616], ["Y", 0.5723, 0.5915, 0.072], ["O", 0.8954, 0.5418, 0.0721], ["O", 0.6959, 0.4897, 0.2106], ["O", 0.7143, 0.2434, 0.9724], ["Y", 0.6003, 0.5923, 0.7044], ["O", 0.9487, 0.7865, 0.2345], ["O", 0.1722, 0.3262, 0.0098], ["Y", 0.5743, 0.3301, 0.8812], ["O", 0.7804, 0.0399, 0.765]]}, "structure_after_r2scan": {"lattice_angstrom": [[11.677, 0.339, -0.378], [0.339, 11.719, 0.238], [-0.378, 0.238, 11.593]], "sites_fractional": [["Ca", 0.4036, 0.1194, 0.9326], ["Y", 0.8382, 0.6215, 0.2239], ["Y", 0.5733, 0.3291, 0.2272], ["O", 0.9202, 0.5069, 0.3712], ["Y", 0.8667, 0.1125, 0.5834], ["O", 0.5464, 0.3988, 0.0503], ["O", 0.0043, 0.9816, 0.6781], ["Y", 0.8736, 0.1357, 0.8872], ["O", 0.4172, 0.339, 0.6026], ["Y", 0.3665, 0.1321, 0.2425], ["O", 0.7705, 0.9507, 0.5289], ["Ca", 0.8773, 0.8751, 0.09], ["Y", 0.8119, 0.3627, 0.0849], ["O", 0.0894, 0.0863, 0.2227], ["O", 0.3848, 0.5926, 0.0274], ["Y", 0.8698, 0.8622, 0.3934], ["O", 0.1815, 0.4955, 0.595], ["Y", 0.0749, 0.3417, 0.5595], ["Ca", 0.8216, 0.3395, 0.3723], ["Ca", 0.5462, 0.5928, 0.3934], ["Y", 0.3087, 0.6388, 0.5503], ["Y", 0.8661, 0.8674, 0.7214], ["O", 0.9679, 0.3107, 0.1892], ["O", 0.382, 0.3209, 0.8969], ["O", 0.2772, 0.0024, 0.3335], ["O", 0.4853, 0.7153, 0.5522], ["O", 0.9289, 0.5622, 0.8289], ["Y", 0.8008, 0.6669, 0.9235], ["Ca", 0.1135, 0.8663, 0.574], ["O", 0.5714, 0.003, 0.9923], ["Y", 0.3281, 0.4141, 0.0504], ["Y", 0.8403, 0.5979, 0.5119], ["Ca", 0.3038, 0.657, 0.1915], ["O", 0.7603, 0.9607, 0.2483], ["Y", 0.6229, 0.8384, 0.5484], ["O", 0.5483, 0.3994, 0.3901], ["Ca", 0.9075, 0.1133, 0.2601], ["Ca", 0.0844, 0.4343, 0.2743], ["O", 0.5085, 0.6896, 0.2182], ["Y", 0.3695, 0.9158, 0.4743], ["O", 0.424, 0.1639, 0.4376], ["O", 0.9465, 0.4681, 0.6195], ["Ca", 0.3098, 0.6637, 0.8538], ["O", 0.1805, 0.3057, 0.4063], ["O", 0.7086, 0.7559, 0.7129], ["O", 0.546, 0.1369, 0.2196], ["O", 0.4089, 0.5597, 0.7277], ["Y", 0.8642, 0.3965, 0.7674], ["Y", 0.3016, 0.4037, 0.7381], ["O", 0.5128, 0.1667, 0.7774], ["O", 0.9306, 0.3231, 0.9411], ["O", 0.8737, 0.068, 0.0673], ["Y", 0.3914, 0.1482, 0.6229], ["Y", 0.1395, 0.115, 0.4079], ["Y", 0.0574, 0.4854, 0.9843], ["O", 0.1828, 0.5246, 0.8486], ["O", 0.2074, 0.2486, 0.6786], ["Y", 0.2017, 0.9615, 0.0038], ["Ca", 0.604, 0.9969, 0.7982], ["O", 0.9434, 0.2281, 0.7148], ["O", 0.7255, 0.7354, 0.0979], ["O", 0.3752, 0.323, 0.222], ["O", 0.7268, 0.218, 0.4948], ["O", 0.7486, 0.2406, 0.2205], ["O", 0.2814, 0.1028, 0.0749], ["O", 0.733, 0.725, 0.3768], ["O", 0.8883, 0.8221, 0.9046], ["Y", 0.0668, 0.6013, 0.7014], ["O", 0.1979, 0.7244, 0.691], ["Ca", 0.135, 0.8762, 0.2817], ["Ca", 0.6117, 0.0855, 0.4119], ["O", 0.2377, 0.7915, 0.4479], ["Y", 0.6832, 0.0953, 0.1019], ["O", 0.6793, 0.5367, 0.5525], ["Y", 0.134, 0.0921, 0.7465], ["O", 0.2366, 0.031, 0.5722], ["O", 0.944, 0.741, 0.5798], ["O", 0.347, 0.5548, 0.3897], ["Y", 0.614, 0.8321, 0.2309], ["O", 0.207, 0.8179, 0.119], ["O", 0.5085, 0.9751, 0.6124], ["Y", 0.3626, 0.3681, 0.4131], ["O", 0.6752, 0.4077, 0.7525], ["O", 0.5354, 0.9085, 0.3784], ["O", 0.0096, 0.9736, 0.4142], ["O", 0.6321, 0.6005, 0.8974], ["Y", 0.0765, 0.201, 0.0703], ["O", 0.0614, 0.0804, 0.9226], ["O", 0.2808, 0.0028, 0.8445], ["Ca", 0.6109, 0.3481, 0.5712], ["O", 0.1726, 0.5253, 0.1349], ["O", 0.9714, 0.2144, 0.4589], ["Y", 0.57, 0.5873, 0.0715], ["O", 0.8897, 0.543, 0.0649], ["O", 0.7059, 0.484, 0.2067], ["O", 0.7165, 0.2311, 0.9634], ["Y", 0.5901, 0.598, 0.7088], ["O", 0.9504, 0.7737, 0.2518], ["O", 0.1689, 0.3342, 0.0133], ["Y", 0.569, 0.3225, 0.8739], ["O", 0.7834, 0.0377, 0.7579]]}, "run_times": ["r²SCAN and HSE06 on the channel's crystal in our DFT code (4 atoms): 11 s on 16 vCPUs (Intel Xeon).", "melt, quench and vibrations of the glass with PET-MAD, 6 runs (101 atoms): 851 to 2,012 s each on 4 vCPUs (AMD EPYC, Intel Xeon).", "r²SCAN relaxation of the glass in our DFT code, 6 runs (101 atoms): 153 to 250 s each on 16 vCPUs (AMD EPYC, Intel Xeon).", "levels of the glass in our DFT code, once with HSE06 and twice with dielectric-dependent PBE0, 6 runs (101 atoms): 224 to 438 s each on 16 vCPUs (AMD EPYC, Intel Xeon).", "melt and quench of the insulator on the channel with PET-MAD, 10 runs (285 atoms): 1,092 to 7,835 s each on 16 vCPUs (AMD EPYC, Intel Xeon).", "r²SCAN relaxation of the stack in our DFT code, 10 runs (375 atoms): 367 to 908 s each on 16 vCPUs (AMD EPYC, Intel Xeon)."]}